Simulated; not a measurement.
{"formula": "CaYRh4", "space_group": "F-43m", "property": "Bader charges", "method": {"name": "r²SCAN, with Bader's analysis of the density", "program": "our DFT code", "known_error": "In our tests on over 100 crystals, our DFT code's and VASP's mean charges of an element differed by 0.01 e in the median, and by about 0.3 e at most, in perchlorates, where our DFT code's match a calculation with all the electrons."}, "notes": ["A Bader charge is not an oxidation state: in a salt it's usually smaller, and in an alloy it also counts how the atoms share the space.", "Our own script averages the atoms' charges, and gives any maximum of the density on a bond between two like atoms of a non-metal or metalloid to those atoms.", "Electrons between the atoms, as in an electride, count as an atom's unless the density has a maximum there."], "structure": {"cell": {"a": 7.496}, "sites": [["Ca", "4a", 0, 0, 0], ["Y", "4c", 0.25, 0.25, 0.25], ["Rh", "16e", 0.625, 0.625, 0.625]], "relaxed_in": "r²SCAN", "starting_structure": "a calculated one, made by putting other elements into a structure from the Materials Project or the Crystallography Open Database and relaxing it with the learned potential PET-OMat"}, "values": {"mean_charges_e": {"Ca": 1.32, "Y": 1.7, "Rh": -0.76}, "mean_basin_volumes_Å3": {"Ca": 12.3, "Y": 14.9, "Rh": 19.5}}, "ground_state": {"method": "r²SCAN", "program": "our DFT code", "energy_above_hull_meV_per_atom": 0, "magnetic_order": "none"}, "run_times": {"this_property": ["Our DFT code, r²SCAN single point with Bader charges (6 atoms, 1,024 k-points): 11 s on 4 vCPUs (AMD EPYC)."]}}